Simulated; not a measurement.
{"formula": "CePd2Ge2", "space_group": "I4/mmm", "property": "altermagnetism and spin splitting", "method": {"name": "r²SCAN", "program": "dft", "known_error": "Its classing of a given order agreed with a second analysis for all 137 antiferromagnets in our tests, so it is as sure as the calculated order and structure."}, "notes": ["The remaining notes are on the crystal's structure and ground state.", "r²SCAN leaves the 4f electron of trivalent Ce at the Fermi level, which can make an insulator a metal. A partly filled 4f shell has several states in r²SCAN, and a calculation can end in one that is up to 0.1 eV per atom above the lowest.", "r²SCAN can give a metal moments that are too large, or that the real one lacks, and can choose the wrong order."], "caution": "The crystal's structure or ground state is in some doubt; see the notes after the results.", "values": {"is_altermagnet": false, "largest_spin_moment_within_a_sphere_μB": 0.96}, "measured": ["Measured: ordered moment 0.85 μB (for Ce, at 1.8 K, by neutron diffraction, on a polycrystal).", "Measured: ordered moment 0.85 μB (ThCr2Si2-type tetragonal, powder, for Ce, 1.8 K, neutron diffraction)."], "structure": {"cell": {"a": 4.348, "c": 10.078}, "sites": [["Ce", "2a", 0, 0, 0], ["Pd", "4d", 0, 0.5, 0.25], ["Ge", "4e", 0, 0, 0.3775]], "relaxed_in": "r²SCAN", "starting_structure": "a calculated one from the Materials Project"}, "ground_state": {"method": "r²SCAN", "program": "dft", "energy_above_hull_meV_per_atom": 0, "magnetic_order": "antiferromagnetic"}, "notes_on_the_results": {"notes": ["In the calculated order, spins are opposed in all of the Ce–Ce pairs at 4.35 Å and in half at 5.90 Å. The real crystal's pattern can be another.", "It isn't an altermagnet, since a translation takes one spin's atoms to the other's, which makes the two spins' bands the same at every k-point. None of the orders that were searched is one.", "The remaining notes are on the crystal's structure and ground state.", "Learned potentials relaxed some other structures of this formula and put them higher, and DFT didn't calculate them, so one may still be lower."]}}